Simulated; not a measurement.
{"formula": "La3AuO6", "space_group": "P2/m", "property": "relaxed structure and formation energy", "method": {"name": "r²SCAN", "program": "our DFT code", "known_error": "On oxides and halides in our tests, it missed measured formation enthalpies by 0.07 eV per atom and volumes by 1% on average. Its competing phases and elements may have used any of our builds. Put on one zero, their energies agreed within 0.13 meV per atom in nine of ten, but about one magnetic run in fifty ended in another state."}, "notes": ["A learned potential took the relaxation's first steps, and DFT finished it. No distortion of lower symmetry was looked for, except any that an order of spins or orbitals brings, so the crystal may be unstable against one.", "The values with spin–orbit coupling rest on a further run, with no atom moved. All the others leave it out. In our tests on six compounds, our DFT code and VASP differed by 0.01 eV per atom on average in the coupling's effect on the formation energy.", "The hull is built from a list of measured and predicted phases of these elements, in the same method. Most of those were relaxed by a learned potential and then loosely by DFT, which in a few left the potential's cell as it was.", "In our tests the cohesive energies of 22 transition metals missed by 0.4 eV per atom on average, and a compound carries its elements' errors in proportion.", "A label such as La1 counts that element's sites, in the structure's order.", "The formation energy is relative to double hcp La, fcc Au and O₂ molecules.", "In our tests on compounds of Rh, Ir, Pd, Pt or Au with oxygen or a halogen, the gap in r²SCAN was typically 30 to 50% narrower than HSE06's, which may itself be too wide."], "structure": {"cell": {"a": 3.993, "b": 5.75, "c": 6.979, "beta": 104.16}, "sites": [["La", "1a", 0, 0, 0], ["La", "2n", 0.3859, 0.5, 0.726], ["Au", "1c", 0, 0, 0.5], ["O", "2j", 0.5, 0.2537, 0], ["O", "4o", 0.1378, 0.2494, 0.3336]], "relaxed_in": "r²SCAN", "before_relaxation": {"source": "a guess, made by putting other elements into another crystal's structure, and relaxing or resizing it with learned potentials", "space_group": "P2/m", "cell": {"a": 3.999, "b": 5.723, "c": 6.96, "beta": 104.04}, "sites": [["La", "1a", 0, 0, 0], ["La", "2n", 0.3859, 0.5, 0.7248], ["Au", "1c", 0, 0, 0.5], ["O", "2j", 0.5, 0.254, 0], ["O", "4o", 0.1364, 0.2493, 0.3319]]}}, "values": {"formation_energy_eV_per_atom": -2.917, "energy_above_hull_meV_per_atom": 0, "cohesive_energy_eV_per_atom": 6.14, "band_gap_eV": 2.19, "gap_is_direct": true, "least_direct_gap_eV": 2.19, "density_g_per_cm3": 7.59, "volume_Å3_per_atom": 15.54, "magnetic_order": "none", "formation_energy_with_spin_orbit_eV_per_atom": -2.928, "band_gap_with_spin_orbit_eV": 2.16, "least_direct_gap_with_spin_orbit_eV": 2.2, "dimensions_of_bonding": 3, "is_polar": false, "nearest_neighbours_Å": {"Au–O": 2.01, "La–O": 2.33}, "neighbours": {"La1": "8 O (4 at 2.47 and 4 at 2.67 Å) [LaO₈ cube]", "La2": "8 O (6 at 2.33 to 2.50 and 2 at 3.04 Å) [LaO₈ cube]", "Au": "4 O at 2.01 Å [AuO₄ square]", "O1": "4 La (2 at 2.33 and 2 at 2.47 Å)", "O2": "1 Au at 2.01 Å and 4 La (3 at 2.49 to 2.67 and 1 at 3.04 Å)"}, "shortest_distances_of_other_pairs_Å": {"La–Au": 3.46, "La–La": 3.49, "Au–Au": 3.99}, "lowest_mixture_of_other_formulas": [{"formula": "La4Au2O9", "space_group": "Pbcn", "share_of_atoms": 0.75, "formation_energy_eV_per_atom": -2.635, "structure_is_from": "the Materials Project"}, {"formula": "La2O3", "space_group": "P-3m1", "share_of_atoms": 0.25, "formation_energy_eV_per_atom": -3.683, "structure_is_from": "the Materials Project"}], "energy_above_that_mixture_meV_per_atom": -20}, "notes_on_the_results": {"notes": ["Through its 8 O, La1 shares edges with 10 La and 2 Au, and corners with 4 La. Through its 8 O, La2 shares faces with 2 La, edges with 7 La and 2 Au, and corners with 2 La and 2 Au. Through its 4 O, Au shares edges with 6 La, and corners with 4 La.", "Another structure of this formula, one built by analogy with a form of Sm₃AuO₆, in space group P-1, lies 1 meV per atom above the crystal, which counts as a tie, and has nearly the same volume.", "The relaxed crystal is itself among the listed phases, one built by analogy with a form of Sm₃AuO₆.", "No moments survive from a start with parallel spins.", "The band gap is direct, at the zone-boundary point k = (0, 0.5, 0.5). The valence bands are as high at the zone-boundary point k = (0.5, 0.5, −0.5), to within 0.01 eV. Here k is in the reciprocal axes of the conventional cell."]}, "run_times": {"relaxation_and_ground_state": ["The learned potential PET-MAD, first guess at the structure, which DFT may not use (10 atoms): 15 s on 4 vCPUs (Intel Xeon).", "Our DFT code, r²SCAN single point, 3 runs (10 atoms): from 6 s (40 k-points) to 17 s (256 k-points) on 4 vCPUs (AMD EPYC), summing to 31 s.", "Our DFT code, r²SCAN relaxation (10 atoms, 60 k-points, 6 steps): 12 s on 4 vCPUs (AMD EPYC).", "Our DFT code, r²SCAN single point with band energies (10 atoms, 60 k-points, bands at 144 k-points): 10 s on 16 vCPUs (AMD EPYC).", "Our DFT code, r²SCAN single point with band energies, 2 runs (10 atoms, 60 k-points): 9 s (bands at 20 k-points) and 10 s (bands at 22 k-points) on 4 vCPUs (AMD EPYC).", "Our DFT code, r²SCAN+SOC single point with band energies (10 atoms, 40 k-points, bands at 12 k-points): 10 s on 16 vCPUs (AMD EPYC).", "Together these used 10 vCPU-minutes."]}}